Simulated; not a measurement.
{"formula": "Nb7Ni6", "space_group": "R-3m", "property": "orbital make-up of the electronic states", "method": {"name": "r²SCAN, with Löwdin's projections of the states", "program": "our DFT code", "known_error": "In our tests on 61 crystals, our DFT code and VASP agreed within 0.05 eV on a centre and 1 point on a share nine times in ten, but another choice of orbitals often changes a share by 10 to 60% of itself, and typically moves a centre by 0.1 eV, or by 0.3 for an early metal's d and 0.7 for a metal's p."}, "notes": ["Our DFT code projects the states on free atoms' orbitals, made orthogonal by Löwdin's method, and our own script averages over energy, so counts and shares are approximate.", "A shell's centre is the mean energy of the middle 80% of its filled states, over all its element's atoms, and its marks are the means around their 10% and 90% points. Its count includes its share of the bonds, so a formally empty shell has one too.", "Energies are from the Fermi level, and states are counted down to −12 eV, or −17 for Nb 4d. A shell may have gaps between its marks, so its centre is a mean and needn't be a level. Weight in a distant band can pull a mark far out, and the centre too.", "Densities of states are of both spins, and are converged to about 5%, except beside narrow peaks and in dips. Those at the Fermi level are averaged over about 0.1 eV, so beside a steep edge they take in its tail.", "The rest of the states lies in shells that aren't named, such as most elements' outer s, or in no orbital, as between the atoms. Most metals' empty p shells aren't projected on, so their neighbours' counts and shares take in part of that weight."], "caution": "The crystal's structure or ground state is in some doubt; see the notes after the results.", "values": {"filled_shells": {"Nb 4d": {"electrons_per_atom": 4.3, "centre_eV": -2.31, "lower_mark_eV": -4.5, "upper_mark_eV": -0.4}, "Ni 3d": {"electrons_per_atom": 8.7, "centre_eV": -2.44, "lower_mark_eV": -3.9, "upper_mark_eV": -1.0}}, "states_at_the_fermi_level_per_eV_per_atom": 0.98, "mean_states_per_eV_per_atom_in_ranges_from_the_fermi_level": {"−1.5 to 0 eV": 1.16, "−0.3 to 0 eV": 0.98, "0 to 0.3 eV": 0.89, "0 to 1.5 eV": 0.84}, "shares_at_the_fermi_level_percent": {"Nb 4d": 52, "Ni 3d": 39, "the rest": 9}, "states_at_the_fermi_level_per_eV_per_atom_of_its_element": {"Nb 4d": 0.95, "Ni 3d": 0.82}}, "structure": {"cell": {"a": 4.903, "c": 26.81}, "sites": [["Nb", "3a", 0, 0, 0], ["Nb", "6c", 0, 0, 0.1642], ["Nb", "6c", 0, 0, 0.3468], ["Nb", "6c", 0, 0, 0.4513], ["Ni", "18h", 0.1637, 0.8363, 0.745]], "relaxed_in": "r²SCAN", "starting_structure": "a calculated one from the Materials Project"}, "ground_state": {"method": "r²SCAN", "program": "our DFT code", "energy_above_hull_meV_per_atom": 0, "magnetic_order": "ferromagnetic", "kind_of_order_is_decided_in_this_method": false}, "notes_on_the_results": {"notes": ["Within 1.5 eV of the Fermi level the density of states, per eV and atom and averaged over about 0.1 eV, is highest (1.98) at the lower end of that range. Within 1.5 eV of the Fermi level it is lowest (0.55) at +1.25 eV.", "The remaining notes are on the crystal's structure and ground state.", "The magnetic order is undecided, since the lowest states are too close to rank with confidence. DFT often gives a metal weak moments that the real one lacks, so this one's may not be real."]}, "run_times": {"this_property": ["Our DFT code, r²SCAN single point with density of states (13 atoms, 9×9×9 k-mesh, 16×16×16 k-mesh for the density of states, spin-polarised): 1.9 min on 16 vCPUs (AMD EPYC)."]}}